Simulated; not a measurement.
{"formula": "C16H10CdN6S2", "space_group": "P-1", "property": "one free layer's structure and bands, and the energy to peel it off the crystal", "method": {"name": "r²SCAN+rVV10, with HSE06 for the gap that is marked so", "program": "dft", "known_error": "In our tests its exfoliation energies lay within the wide scatter of measurements for three crystals and 35% under the one measurement for a fourth, the gaps of 11 monolayers were on average a fifth narrower than tunnelling spectra give on a substrate (which itself narrows them), and the ionisation energies of three dichalcogenides were within 0.15 eV of the usual values on a substrate, so that with the narrow gaps their affinities came out 0.4 to 0.6 eV too large, while wide-gap BN's ionisation energy was 1.5 eV too small. Those tests were all without HSE06."}, "notes": ["Energies are for each Å² that the layer has in the crystal.", "Here k is in the reciprocal vectors of the layer's cell.", "The layer's values leave out spin–orbit coupling.", "The shortest contact between the crystal's layers is H–H.", "The layer was relaxed with about 14 Å of vacuum between its images, keeping its symmetry, and wasn't tested for distortions or unstable vibrations. Its cell is converged to about 0.3% by its stress, with any steps made between relaxations in fixed cells.", "The space group and the ground state are the bulk crystal's, as are the sizes of the errors in the later notes, though their warnings about the method hold for the layer too.", "The remaining notes are on the crystal's structure and ground state.", "The gap in r²SCAN+rVV10 is typically 20 to 30% too narrow, by our tests."], "caution": "Some of these results are doubtful; see the notes after them.", "structure": {"free_layer": {"layer_group_in_its_standard_setting": "p-1", "cell": {"a": 5.756, "b": 11.483, "gamma": 103.4}, "columns": ["element", "x", "y", "height_Å"], "atoms": [["Cd", 0.0, 0.0, 0.0], ["C", 0.1192, 0.3292, -2.571], ["C", 0.9633, 0.3992, -2.193], ["C", 0.4845, 0.9567, -1.663], ["C", 0.8179, 0.3638, -1.089], ["C", 0.6782, 0.5535, -0.88], ["C", 0.6544, 0.4329, -0.544], ["C", 0.8424, 0.2568, -0.49], ["C", 0.5276, 0.6193, -0.348], ["C", 0.4724, 0.3807, 0.348], ["C", 0.1577, 0.7432, 0.49], ["C", 0.3456, 0.5671, 0.544], ["C", 0.3218, 0.4465, 0.88], ["C", 0.1821, 0.6362, 1.089], ["C", 0.5155, 0.0433, 1.663], ["C", 0.0367, 0.6008, 2.193], ["C", 0.8809, 0.6708, 2.571], ["N", 0.1363, 0.2291, -1.953], ["N", 0.3148, 0.9871, -1.289], ["N", 0.994, 0.1938, -0.914], ["N", 0.006, 0.8062, 0.914], ["N", 0.6852, 0.0129, 1.289], ["N", 0.8637, 0.7709, 1.953], ["H", 0.2382, 0.3536, -3.418], ["H", 0.958, 0.4789, -2.76], ["H", 0.8195, 0.5984, -1.544], ["H", 0.5582, 0.713, -0.615], ["H", 0.2608, 0.7805, -0.378], ["H", 0.7392, 0.2195, 0.378], ["H", 0.4418, 0.2869, 0.615], ["H", 0.1805, 0.4016, 1.544], ["H", 0.042, 0.5211, 2.76], ["H", 0.7618, 0.6464, 3.418], ["S", 0.7207, 0.9141, -2.179], ["S", 0.2793, 0.0859, 2.179]], "relaxed_in": "r²SCAN+rVV10"}, "bulk_crystal": {"cell": {"a": 5.862, "b": 7.408, "c": 9.184, "alpha": 89.78, "beta": 74.81, "gamma": 87.78}, "sites": [["Cd", "1a", 0, 0, 0], ["C", "2i", 0.0772, 0.2332, 0.4661], ["C", "2i", 0.1335, 0.7229, 0.4276], ["C", "2i", 0.1524, 0.7933, 0.2829], ["C", "2i", 0.2472, 0.1276, 0.5106], ["C", "2i", 0.3229, 0.6111, 0.4637], ["C", "2i", 0.3277, 0.5859, 0.6142], ["C", "2i", 0.4643, 0.2173, 0.0698], ["C", "2i", 0.4988, 0.5236, 0.3501], ["N", "2i", 0.0191, 0.1079, 0.7525], ["N", "2i", 0.2213, 0.0675, 0.6504], ["N", "2i", 0.3578, 0.8489, 0.9162], ["H", "2i", 0.1123, 0.2793, 0.3506], ["H", "2i", 0.1994, 0.656, 0.7048], ["H", "2i", 0.3112, 0.7723, 0.192], ["H", "2i", 0.4137, 0.0892, 0.4302], ["H", "2i", 0.4986, 0.5368, 0.2327], ["S", "2i", 0.2192, 0.3138, 0.049]], "relaxed_in": "r²SCAN+rVV10", "starting_structure": "a measured one from the Crystallography Open Database"}}, "values": {"exfoliation_energy_meV_per_Å2": 20.6, "exfoliation_energy_meV_per_atom": 40, "layer_band_gap_eV": 1.95, "layer_gap_is_direct": null, "layer_least_direct_gap_eV": 1.95, "layer_least_direct_gap_at": "k = (0.5, −0.5)", "layer_band_gap_hse06_eV": 2.78, "layer_ionisation_energy_eV": 5.71, "layer_electron_affinity_eV": 3.76, "layer_magnetic_order": "none", "layer_thickness_between_outermost_nuclei_Å": 6.84, "layer_strain_when_freed_percent": {"least": -5.3, "greatest": 0.0}, "layer_spacing_in_the_crystal_Å": 5.66, "shortest_contact_between_layers_Å": 2.23}, "ground_state": {"method": "r²SCAN+rVV10", "program": "dft", "energy_above_hull_meV_per_atom": 286, "magnetic_order": "none"}, "notes_on_the_results": {"notes": ["The layer changes its shape when it's freed, with atoms moving by up to 1.0 Å.", "The layer's gap comes out indirect, with its valence top at k = (0.5, −0.5) and its conduction bottom at k = (0.5, 0), but by under 0.1 eV, too little for the method to settle.", "In HSE06, by the DFT code, at the same positions and without spin–orbit coupling, the layer's gap is 2.78 eV, direct or nearly so. The crystal's gap in HSE06 is 3.24 eV."]}, "run_times": {"this_property": ["r²SCAN+rVV10 single point, 16 runs (35 atoms): from 7 s to 15 s (both of those: 40 k-points) on 16 vCPUs (AMD EPYC), summing to 2.8 min.", "r²SCAN+rVV10 relaxation in a fixed cell, 11 runs (35 atoms): from 18 s (40 k-points, 8 steps) to 44 s (8 k-points, cell with vacuum, 15 steps) on 16 vCPUs (AMD EPYC), summing to 5.3 min.", "r²SCAN+rVV10 single point with band energies, 3 runs (35 atoms, 8 k-points, cell with vacuum): from 31 s (bands at 45 k-points) to 34 s (bands at 68 k-points) on 16 vCPUs (AMD EPYC), summing to 97 s.", "HSE06 single point with band energies, 2 runs (35 atoms): 27 s (6 k-points, bands at 4 k-points, cell with vacuum) and 36 s (32 k-points, bands at 3 k-points) on 32 vCPUs (AMD EPYC).", "Together these used 3.2 vCPU-hours."]}}